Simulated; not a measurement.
{"step": "CCHC(C)O* → CCHCC* + O*", "face": "Ru(10-11)", "about": "Part of a network of reactions for the thermal atomic layer deposition of Ru on itself. The slab was cut from the crystal at rev-vdW-DF2's lattice (a = 2.711, c = 4.276 Å), and is 6.5 Å thick, with its lowest 50% of atoms held. In rev-vdW-DF2 its surface energy is 10% above that of the lowest face that was tried, (0001). In rev-vdW-DF2's tests of this slab with Cl, CO and an adatom, a finer k-mesh than the energies' moved an energy of adsorption by up to 0.02 eV (1.0%), a wider cell (where the site was the same) by 0.008 eV (0.4%), and more held layers by 0.09 eV (4.8%), where the percentages are of those energies' mean size.", "method": "Plane-wave PAW DFT in our DFT code. rev-vdW-DF2 made the structures and vibrations, from starts that learned potentials proposed, and r²SCAN+rVV10, optB88-vdW and RPBE are single points on those structures. optB88-vdW is close kin to rev-vdW-DF2, so their agreement shows little, and RPBE has no dispersion, so it binds large fragments too weakly. A star marks what is adsorbed. Each fragment is alone in its cell on a clean face, where a film that grows is crowded and rough. Energies are electronic, with no zero-point energy unless they say so. The slab is Ru56, with its lowest 28 atoms held, in a cell of 0.93 nm² by 22.5 Å, with a dipole correction. Its k-mesh is 2×2 shifted for structures and 3×3 for energies, which are extrapolated from a Gaussian smearing of 0.2 eV. Each energy had a search for lower electronic states. rev-vdW-DF2's also tested for a magnet, and the other methods have spin only where it found one. Wavenumbers are with the slab held still, so by the reduced mass the stretch of a bond to one of its atoms is too low, by up to about half where that atom is much the lighter. Reactants and products are each at their lowest found, and apart, from runs that aren't among those timed here. Atoms count as bonded within 1.22 times the sum of their covalent radii plus 0.1 Å, and hollows of different stacking aren't told apart.", "search": "The learned potential PET-MAD began 18 scans and 40 guesses with the bonds half made, and refined the lowest, which it also tried at 24 other places. Another learned potential climbed from 32 copies of the lowest tops. DFT tried 3 of the lowest paths, and a lower one may exist. Moves between sites and conformers are taken to be faster than the step. One calculator jumped between all these structures, which is the likely cause of any warning on its trajectory's energy.", "known_errors": ["Against 15 barriers of small molecules on Ru, Rh, Ir and NiAl, derived from measurements (three are those of functionals that match molecular beams, one of them RPBE), the mean absolute error was 0.41 eV (46% of the mean size) in rev-vdW-DF2, 0.50 (55%) in r²SCAN+rVV10, 0.35 (39%) in optB88-vdW and 0.16 (18%) in RPBE. On average rev-vdW-DF2 put the 7 from the gas 0.56 eV (77%) too low, the 5 splittings on the surface 0.29 eV (31%) too low and the 3 recombinations 0.28 eV (22%) too high. In rev-vdW-DF2, 29 differences between them of over 0.2 eV (0.87 on average) were 58% off, and 86% had the right sign. So rev-vdW-DF2 missed our pass mark (0.2 eV and 25%, with differences under 50% off and 85% right in sign). RPBE met it. Trends between faces are barely tested. No measured case had a halogen, a precursor or a large ligand, or was on Mo or a silicide.", "A random 162 steps were searched again on PET-MAD alone, about three times as hard and from another seed. In rev-vdW-DF2 its top was over 0.1 eV lower (about 14% of a typical barrier) in 24, and that much higher in 11. Only 10 of the lower ones were converged saddles that lead to the products, and those were at most 0.5 eV lower.", "As a test of the program alone, VASP made r²SCAN+rVV10 single points on the same structures for 1099 steps of smaller fragments without spin. Its barriers differed from our DFT code's by a mean 0.004 eV (0.6% of their mean size), and by at most 0.03."], "outcome": "The top is a saddle that was converged on DFT's forces, with a negative curvature along its mode. DFT relaxations from its two sides gave the structures before and after it. Those could stop at 0.05 eV/Å, so either may be a shelf and no true minimum.", "top_above_the_reactants_eV": {"rev-vdW-DF2": 1.14, "r²SCAN+rVV10": 1.2, "optB88-vdW": 1.17, "RPBE": 1.51, "range": "0.37 eV, 29% of their mean size (0.06 eV without RPBE)"}, "reaction_energy_eV": {"rev-vdW-DF2": -0.5, "r²SCAN+rVV10": -0.61, "optB88-vdW": -0.47, "RPBE": -0.21, "range": "0.40 eV, 89% of their mean size (0.14 eV without RPBE)", "signs": "agree"}, "rates": {"about": "By transition-state theory, at kT/h over the highest in free energy of the top and the two sides, with no tunnelling, diffusion or count of equivalent paths. Where two fragments meet, a constant is per site, and is to be multiplied by both coverages. The adsorbate's atoms vibrate harmonically on a rigid slab, with imaginary modes and those under 50 cm⁻¹ raised to that, which understates the entropy of what is loosely bound.", "°C": [200, 300, 400], "forward": {"rev-vdW-DF2_zero_point_change_to_the_top_eV": -0.07, "rev-vdW-DF2_prefactor_over_the_top_at_300_°C_per_s": "3.2e+12", "log10_rate_constant_per_s": {"rev-vdW-DF2": [1.1, 3.1, 4.6], "r²SCAN+rVV10": [0.5, 2.6, 4.2], "optB88-vdW": [0.8, 2.9, 4.4], "RPBE": [-2.8, -0.1, 1.8], "range": [3.9, 3.2, 2.8], "range_without_RPBE": [0.6, 0.5, 0.4]}}, "backward": {"rev-vdW-DF2_zero_point_change_to_the_top_eV": -0.03, "rev-vdW-DF2_prefactor_over_the_top_at_300_°C_per_s": "7.6e+12", "log10_rate_constant_per_s": {"rev-vdW-DF2": [-4.3, -1.3, 0.9], "r²SCAN+rVV10": [-6.1, -2.7, -0.4], "optB88-vdW": [-4.3, -1.2, 0.9], "RPBE": [-5.1, -1.9, 0.3], "range": [1.8, 1.5, 1.3], "range_without_RPBE": [1.8, 1.5, 1.3]}}}, "in_rev-vdW-DF2": {"apart": {"CCHC(C)O*": "C to 4 Ru (×2); C to 1 Ru", "CCHCC*": "C to 3 Ru; C to 2 Ru; C to 1 Ru; C to 4 Ru", "O*": "O to 3 Ru"}, "along_the_path": {"before": {"eV_against_the_top_on_the_structures_mesh": -1.1, "parting_C4–O6_Å": 1.33, "bonded": "C to 4 Ru (×2); C to 1 Ru (×2); O to 1 Ru"}, "top": {"eV_against_the_top_on_the_structures_mesh": 0.0, "parting_C4–O6_Å": 2.01, "bonded": "C to 4 Ru (×2); C to 1 Ru (×2); O to 2 Ru"}, "after": {"eV_against_the_top_on_the_structures_mesh": -1.44, "parting_C4–O6_Å": 3.49, "bonded": "C to 4 Ru; C to 1 Ru; C to 2 Ru; C to 3 Ru; O to 3 Ru"}}, "at_the_top": {"bonds_to_the_slab_Å": {"C1–Ru(s)": [2.12, 2.15, 2.19, 2.2], "C2–Ru(s)": [2.21], "C4–Ru(s)": [2.19], "C5–Ru(s)": [1.99, 2.15, 2.2, 2.46], "O6–Ru(s)": [1.97, 2.1]}, "own_bonds_Å": {"C1–C2": 1.46, "C2–H3": 1.09, "C2–C4": 1.44, "C4–C5": 1.37}, "bader_charge_e": -1.75, "bader_charges_e": {"C1": -0.53, "C2": -0.03, "H3": 0.09, "C4": -0.05, "C5": -0.46, "O6": -0.76}, "work_function_eV": {"clean": 5.2, "with_it": 5.11}, "d_band_centre_of_the_bonded_atoms_when_clean_eV": -1.38, "largest_move_of_a_slab_atom_Å": 0.09, "wavenumbers_cm-1": "431i 220 232 274 293 337 375 418 431 465 499 594 804 985 1063 1201 1390 3070", "structure_Å": "C1 0.00 0.00 0.95; C2 0.87 -0.76 1.85; H3 1.60 -0.33 2.54; C4 0.72 -2.18 1.68; C5 -0.18 -2.90 0.94; O6 2.30 -3.41 1.50; Ru(s) 1.23 1.36 -0.26; Ru(s) 1.27 -1.31 -0.25; Ru(s) -1.39 1.33 0.09; Ru(s) -1.41 -1.37 0.06; Ru(s) 1.27 -4.10 -0.20; Ru(s) -1.44 -4.15 0.05; Ru(s) 3.48 -2.73 0.08"}}, "run_times": ["a search for a fragment's poses with the learned potential PET-MAD (62 atoms): 318 s on 16 vCPUs (AMD EPYC).", "a search for a step's saddles with the learned potential PET-MAD (62 atoms): 1,095 s on 16 vCPUs (Intel Xeon).", "rev-vdW-DF2 search for a saddle and its ends in our DFT code, with the learned potential PET-MAD choosing the steps, 2 runs (62 atoms): 320 to 829 s each on 16 vCPUs (AMD EPYC).", "rev-vdW-DF2 relaxation of a slab in our DFT code (56 atoms): 27 s on 16 vCPUs (AMD EPYC).", "rev-vdW-DF2 single point on a slab in our DFT code, with a search for lower electronic states, 3 runs (56 to 62 atoms): 19 to 675 s each on 16 vCPUs (AMD EPYC, Intel Xeon).", "r²SCAN+rVV10 single point on a slab in our DFT code, with a search for lower electronic states, 2 runs (56 to 62 atoms): 134 to 255 s each on 16 vCPUs (AMD EPYC, Intel Xeon).", "optB88-vdW single point on a slab in our DFT code, with a search for lower electronic states, 2 runs (56 to 62 atoms): 35 to 45 s each on 16 vCPUs (AMD EPYC).", "RPBE single point on a slab in our DFT code, with a search for lower electronic states, 2 runs (56 to 62 atoms): 23 to 65 s each on 16 vCPUs (AMD EPYC, Intel Xeon).", "searches for saddles and their ends with a learned potential, and not DFT (62 atoms): 15 s on one shared H100.", "rev-vdW-DF2 force constants of an adsorbate by finite differences in our DFT code (62 atoms): 911 s on 16 vCPUs (Intel Xeon)."]}